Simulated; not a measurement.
{"material": "amorphous TeO₂", "defect": "holes trapped by the film itself, singly and as a closed-shell pair", "method": "These results are calculated by density functional theory, in the hybrid HSE06 unless a key names another functional. The film is modelled by 6 periodic cells, with no surface, which were chosen from 8 for a low energy and a wide gap. First the learned potential PET-MAD-S 1.6 quenched them from the melt at about 50 K/ps, with springs to keep hot anions from pairing. r²SCAN then aged each by keeping whichever of over 100 local disturbances lowered it, and r²SCAN+rVV10 relaxed it to zero stress. Plain r²SCAN then relaxed its atoms once more. Each site is one cell, with the deepest trap that was found in it at each charge. A pair can lie elsewhere than a single carrier, or switch several bonds, so U needn't be one trap's. Our plane-wave PAW DFT code relaxed each charge at fixed volume and spin, first in r²SCAN (500 eV) from distorted starts and from the neighbouring charges' structures, and then in HSE06 (450 eV) from the best of those, at Γ. Spin–orbit coupling and zero-point motion are left out. Charged cells have Kumagai and Oba's correction, and vertical levels that of Gake et al., both in our own code, with the film's dielectric constants from perturbation theory in r²SCAN, at Γ in one to three of its cells.", "known_error": "In our tests, mostly on vacancies, H and main-group guests in oxides and nitrides, a site's thermodynamic level in HSE06 moved by 0.05 eV in VASP at the same structures (root mean square), by 0.2 in a cell four times as large, and by 0.2 with 60% more starts, which moved a mean of six sites by 0.1. Most hardly moved, and a few by 1 eV or more. Those starts moved HSE06's vertical levels by 0.4 eV, and formation energies in both HSE06 and r²SCAN by 0.2, apart from two sites in Si₃N₄. Where we compared them, HSE06's gaps of such cells lay from about 1.5 eV under measured ones (SiO₂ and AlN) to about 1 over (Nb₂O₅), so whether a level near an edge is in a real film's gap isn't settled.", "check_against_measurements": "In HSE06, eleven vertical levels in amorphous oxides were 0.9 eV from measured absorption, photoemission and detrapping energies (root mean square), which misses our bar of 0.6, though an absorption also has the attraction that these leave out. The error in a change was 1.2 eV, against 2.1 for predicting none. HSE06's thermodynamic levels in two silicate glasses failed against redox potentials in melts: under 80% of pairs were in order, and changes were worse than predicting none. A melt compensates each charge and these cells don't, and the errors follow the defect's charge, by about 1 eV for each unit.", "definitions": "A level is the Fermi level at which two relaxed charges are equal in energy, whatever barrier lies between them. A vertical level keeps the atoms of its first charge, and has no attraction between electron and hole. Each method's edges are its own highest filled and lowest empty levels of the same cell with nothing added. They can be tail states, and they and the film's own traps can lie on the miscoordinated atoms that a fast quench leaves. U is the level at which a charge gains an electron less that at which it loses one. A carrier counts as spread if under about half of it lies in a sphere of 15 atoms' volume. So small a cell can't hold a shallow, hydrogen-like state. A state with no unpaired electron is spin-restricted. Each method has its own state of each charge, which is the lowest that it found, except that one with a spread carrier has to be 0.7 eV lower to count. Charges that weren't tried can be lower, as the film itself can trap further carriers. A bond is any contact within 0.45 Å of the covalent radii's sum that no third atom bridges at over 80°.", "charges_tried": ["+2", "+1", "0"], "sites": 6, "levels": [{"charges": "+2/+1", "above_valence_edge_in_hse06_ev": {"mean": 1.6, "standard_deviation": 0.26, "sites": 6}, "below_conduction_edge_in_hse06_ev": {"mean": 2.32, "standard_deviation": 0.24, "sites": 6}, "above_valence_edge_by_site_in_hse06_ev": [1.8, 1.45, 1.91, 1.2, 1.52, 1.72], "above_valence_edge_in_r2scan_ev": {"mean": 1.02, "standard_deviation": 0.24, "sites": 6}}, {"charges": "+1/0", "above_valence_edge_in_hse06_ev": {"mean": 0.71, "standard_deviation": 0.07, "sites": 6}, "below_conduction_edge_in_hse06_ev": {"mean": 3.21, "standard_deviation": 0.07, "sites": 6}, "above_valence_edge_by_site_in_hse06_ev": [0.74, 0.66, 0.81, 0.73, 0.74, 0.61], "above_valence_edge_in_r2scan_ev": {"mean": 0.32, "standard_deviation": 0.06, "sites": 6}}, {"charges": "+2/0", "above_valence_edge_in_hse06_ev": {"mean": 1.16, "standard_deviation": 0.14, "sites": 6}, "below_conduction_edge_in_hse06_ev": {"mean": 2.77, "standard_deviation": 0.12, "sites": 6}, "above_valence_edge_by_site_in_hse06_ev": [1.27, 1.05, 1.36, 0.97, 1.13, 1.16], "above_valence_edge_in_r2scan_ev": {"mean": 0.67, "standard_deviation": 0.13, "sites": 6}}], "vertical_levels": [{"from_charge": "+2", "to_charge": "+1", "above_valence_edge_in_hse06_ev": {"mean": 3.37, "standard_deviation": 0.18, "sites": 4}, "below_conduction_edge_in_hse06_ev": {"mean": 0.57, "standard_deviation": 0.14, "sites": 4}, "above_valence_edge_by_site_in_hse06_ev": [3.53, 3.28, 3.51, null, null, 3.17], "notes_on_hse06": ["At 2 of the 6 sites there is no value, as a carrier lay away from the defect, the orbital nearest the gap wasn't the defect's, the changed state wasn't found on it, or a calculation failed. The mean leaves such sites out."]}, {"from_charge": "+1", "to_charge": "+2", "above_valence_edge_in_hse06_ev": {"mean": -0.16, "standard_deviation": 0.12, "sites": 6}, "below_conduction_edge_in_hse06_ev": {"mean": 4.08, "standard_deviation": 0.09, "sites": 6}, "above_valence_edge_by_site_in_hse06_ev": [0.01, -0.29, -0.05, -0.24, -0.12, -0.25], "notes_on_hse06": ["At 5 of the 6 sites it lies within the valence band."]}, {"from_charge": "+1", "to_charge": "0", "above_valence_edge_in_hse06_ev": {"mean": 2.03, "standard_deviation": 0.2, "sites": 6}, "below_conduction_edge_in_hse06_ev": {"mean": 1.89, "standard_deviation": 0.18, "sites": 6}, "above_valence_edge_by_site_in_hse06_ev": [2.21, 1.95, 2.27, 2.01, 2.04, 1.71]}], "u_by_charge_in_hse06_ev": {"+1": {"mean": -0.88, "standard_deviation": 0.25, "sites": 6}}, "states_in_hse06": [{"charge": "+2", "sites_by_where_its_carriers_lie": {"bound": 6}, "sites_where_it_is_the_lowest_of_the_charges_tried_somewhere_in_the_gap": 6, "sites_by_unpaired_electrons": {"0": 6}, "sites_with_a_hexavalent_Te": 6}, {"charge": "+1", "sites_by_where_its_carriers_lie": {"bound": 6}, "sites_where_it_is_the_lowest_of_the_charges_tried_somewhere_in_the_gap": 0, "sites_by_unpaired_electrons": {"1": 6}, "sites_by_element_with_most_spin": {"Te": 6}}, {"charge": "0", "sites_where_it_is_the_lowest_of_the_charges_tried_somewhere_in_the_gap": 6, "sites_by_unpaired_electrons": {"0": 6}}], "film": {"cells": 6, "atoms_in_a_cell": {"O": 68, "Te": 34}, "atoms_of_all_its_cells_by_number_of_bonds_in_r2scan": {"O": {"1": 22, "2": 363, "3": 23}, "Te": {"3": 36, "4": 129, "5": 39}}, "density_in_r2scan_rvv10_g_per_cm3": 5.56, "static_dielectric_constant_in_r2scan": 26.13, "electronic_dielectric_constant_in_r2scan": 4.64, "gap_in_hse06_ev": 3.92, "gap_in_r2scan_ev": 3.1}, "run_times": ["a batch of r²SCAN relaxations in our DFT code, 65 runs (102 atoms): 10 to 380 s each on 16 vCPUs (AMD EPYC).", "a batch of HSE06 relaxations in our DFT code, 36 runs (102 atoms): 57 to 1,702 s each on 16 vCPUs (AMD EPYC).", "a batch of HSE06 single points in our DFT code, 6 runs (102 atoms): 89 to 189 s each on 16 vCPUs (AMD EPYC)."]}